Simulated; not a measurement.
{"formula": "AgBr", "space_group": "Fm-3m", "property": "the elastic constants, and the bulk, shear and Young's moduli", "method": {"name": "small strains, starting from the crystal as relaxed in revPBE", "program": "our DFT code", "run_in": "revPBE", "as_run": ["Our DFT code strained the relaxed crystal, in revPBE."], "in_general": "The cell is strained slightly along each independent direction, its atoms are relaxed, and the elastic constants are read from the stresses, in the ground state's own method and magnetic order. The moduli are Hill's means for a dense polycrystal at 0 K. They say how a perfect crystal gives at first, and nothing of when it yields or breaks. Our DFT code, VASP or ABINIT gives the forces and stresses, and our own scripts fit the constants to them. Outside our DFT code they also relax the atoms, and they correct VASP's stress for its cutoff."}, "notes": ["Our DFT code strained the relaxed crystal, in revPBE."], "structure": {"cell": {"a": 5.948}, "sites": [["Ag", "4a", 0, 0, 0], ["Br", "4b", 0.5, 0.5, 0.5]], "relaxed_in": "revPBE", "starting_structure": "a measured one from the Crystallography Open Database"}, "values": {"bulk_modulus_in_GPa": 30, "shear_modulus_in_GPa": 7, "Young's_modulus_in_GPa": 19}, "notes_on_the_results": {"notes": ["Elastic constants in GPa (atoms relaxed under strains of about 1%): C₁₁ = 37.8, C₁₂ = 26.7, C₄₄ = 7.6.", "A polycrystal, by Hill's mean: bulk modulus 30.4 GPa, shear modulus 6.7 GPa, Young's modulus 18.7 GPa, Poisson's ratio 0.40."]}, "run_times": {"this_calculation": ["Our DFT code, revPBE relaxation in a fixed cell for the elastic constants, 2 runs (2 atoms, 1,024 k-points, 1 step): 3 s each on 4 vCPUs (Intel Xeon)."]}}